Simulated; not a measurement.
{"formula": "Li2IrO3", "space_group": "C2/m", "property": "the elastic constants, and the bulk, shear and Young's moduli", "method": {"name": "small strains, starting from the crystal as relaxed in r²SCAN+D4", "program": "our DFT code", "run_in": "r²SCAN+D4", "as_run": ["Our DFT code strained the relaxed crystal, in r²SCAN+D4."], "in_general": "The cell is strained slightly along each independent direction, its atoms are relaxed, and the elastic constants are read from the stresses, in the ground state's own method and magnetic order. The moduli are Hill's means for a dense polycrystal at 0 K. They say how a perfect crystal gives at first, and nothing of when it yields or breaks. Our DFT code, VASP or ABINIT gives the forces and stresses, and our own scripts fit the constants to them. Outside our DFT code they also relax the atoms, and they correct VASP's stress for its cutoff."}, "notes": ["Our DFT code strained the relaxed crystal, in r²SCAN+D4."], "caution": "Some of these results are doubtful; see the notes after them.", "structure": {"cell": {"a": 5.036, "b": 8.844, "c": 5.075, "beta": 109.01}, "sites": [["Li", "2a", 0, 0, 0], ["Li", "2d", 0, 0.5, 0.5], ["Li", "4g", 0, 0.3428, 0], ["Ir", "4h", 0, 0.17, 0.5], ["O", "4i", 0.2346, 0, 0.733], ["O", "8j", 0.2499, 0.1698, 0.2601]], "relaxed_in": "r²SCAN+D4", "starting_structure": "a calculated one from the Open Quantum Materials Database"}, "values": {"bulk_modulus_in_GPa": null, "shear_modulus_in_GPa": null, "Young's_modulus_in_GPa": null}, "notes_on_the_results": {"notes": ["Stiffness: a strain of about 1% moves atoms by up to 0.07 Å, which gains up to 15 meV per atom, so the crystal is unstable or nearly so, and there are no reliable elastic constants.", "A linear fit to the stresses all the same gives, in GPa, C₁₁ = −10.9, C₁₂ = 241, C₁₃ = 55.6, C₂₂ = 226, C₂₃ = 82.8, C₃₃ = 203, C₄₄ = 57.3, C₅₅ = 57.8, C₆₆ = −25.6, C₁₅ = 4.2, C₂₅ = −3.6, C₃₅ = 0.5, C₄₆ = −1.0 (atoms relaxed under strains of about 1%, x along a and y in the plane of a and b, averaged over magnetic domains). By those the crystal would be mechanically unstable. These numbers may be far off, and don't count as results."]}, "run_times": {"this_calculation": ["Our DFT code, r²SCAN+D4 relaxation in a fixed cell for the elastic constants, 16 runs (24 atoms, 726 k-points, spin-polarised): from 1.7 min (2 steps) to 11 min (8 steps) on 16 vCPUs, summing to 89 min.", "Our DFT code, r²SCAN+D4 single point for the elastic constants (24 atoms, 726 k-points, spin-polarised): 2.1 min on 16 vCPUs (Intel Xeon).", "Together these used 24 vCPU-hours."]}}